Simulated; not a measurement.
{"formula": "Sc3Mg3In2", "space_group": "Pm", "property": "optical response and colour of a metal", "method": {"name": "r²SCAN", "program": "dft", "known_error": "In our tests on 21 metals, its reflectance near 633 nm missed the measured one by 4 percentage points in the median, but by 19 to 28 in copper, TiN and AuAl₂, and in an earlier test by 38 in VN."}, "notes": ["The spectrum is that of independent particles, without local fields or spin–orbit coupling. The free electrons' damping isn't calculated, but taken as 0.1 eV. The transitions between bands are smeared by 0.1 eV, and their lifetimes, which would smooth peaks and dips, are left out.", "A reflectance is a flat surface's at normal incidence, and the colour is that of its mirror reflection in daylight. They and ε are means over polarisations. The film is free-standing and has that mean ε, and the sunlight is AM1.5G. The sphere is far smaller than the wavelength, and a value for a range is a mean over photon energy.", "The lowest plasmon is taken as the first energy at which ε₁ rises through zero with an ε₂ under 2, or under 5 if that zero is sharp. The strongest peak of energy loss can lie far higher. Over 8 eV ε₁ often grazes zero, so the plasmon can be many eV wide, and another zero could have counted. Its energy hasn't been tested against measurement."], "structure": {"cell": {"a": 6.19, "b": 5.055, "c": 6.249, "beta": 114.44}, "sites": [["Sc", "1a", 0, 0, 0], ["Sc", "1a", 0.4616, 0, 0.5096], ["Sc", "1b", 0.6629, 0.5, 0.2944], ["Mg", "1a", 0.9589, 0, 0.4939], ["Mg", "1b", 0.1872, 0.5, 0.7885], ["Mg", "1b", 0.6969, 0.5, 0.7989], ["In", "1a", 0.5001, 0, 1.003], ["In", "1b", 0.1649, 0.5, 0.2972]], "relaxed_in": "r²SCAN", "starting_structure": "a calculated one from the Open Quantum Materials Database"}, "values": {"unscreened_plasma_energy_of_free_electrons_eV": 2.87, "least_unscreened_plasma_energy_over_polarisations_eV": 2.57, "polarisation_of_plasmon_and_onset": "in the direction in which the crystal conducts best", "lowest_plasmon_eV": 12.36, "interband_onset_eV": null, "reflectance_percent": {"450 nm": 52, "550 nm": 56, "633 nm": 58, "650 nm": 58}, "permittivity_at_633_nm": {"ε1": -3.1, "ε2": 22}, "interband_ε2": {"0.5 eV": 49, "0.75 eV": 42, "1 eV": 31, "1.25 eV": 27, "1.5 eV": 24, "2 eV": 21, "3 eV": 11, "5 eV": 9.8}, "plasmonic_quality_−ε1/ε2_at_633_nm": 0.14, "colour_CIELAB": {"L*": 80, "a*": 0, "b*": 4, "C*": 4}, "sunlight_absorbed_by_an_opaque_piece_percent": 43, "daylight_through_a_10_nm_film_percent": 25, "width_of_hyperbolic_range_eV": 0.0, "absorption_of_a_small_sphere_in_water_um2_per_um3": {"400 to 700 nm": 18, "700 to 1350 nm": 5.3}, "mean_interband_ε2_from_800_to_2500_nm": 34}, "ground_state": {"method": "r²SCAN", "program": "dft", "energy_above_hull_meV_per_atom": 25, "magnetic_order": "none"}, "notes_on_the_results": {"notes": ["The free electrons' plasma energy is 2.87 eV (3.3 at 14° from a, 2.7 along b and 2.6 at 38° from c). The plasmon is given for light polarised in the direction in which the crystal conducts best. That polarisation's ε₁ first rises through zero at 0.69 eV, but with an ε₂ of 37 that is too damped to count as a plasmon. The lowest zero that is sharp, or has little loss, is the plasmon at 12.36 eV.", "Up to 8 eV, the mean ε₂ of the transitions between bands has a local peak of 12 at 4.6 eV. For light polarised in the direction in which the crystal conducts best, the ε₂ of the transitions between bands is already over 1 at 0.3 eV, the lowest energy that is looked at, so no onset is given. A clear window, in which it stays under 1 just above the plasmon, is looked for only where the plasmon lies under 5 eV.", "At 633 nm, depending on the polarisation, the reflectance runs from 56 to 60%, a contrast of 4 points.", "The absorption of a small sphere of it in water has no strong, clear peak between 0.5 and 5 eV, but rises to 52 μm² per μm³ by 5 eV. The sphere's plasmon needs ε₁ near −3.5 and a small ε₂.", "From 3.72 eV to 4.45 eV, ε₁ is negative for one polarisation and positive for another, and that is the widest of several such stretches. But to count as hyperbolic it has to be larger in size than ε₂ in both, and no such range is 0.05 eV wide. Within that stretch it comes nearest at 4.16 eV, where ε is −1.7 + 9.6i along b and 2.0 + 10i at 38° from a."]}, "run_times": {"this_property": ["r²SCAN single point with independent-particle optics (8 atoms, 350 k-points, 112 bands, k·p interpolation between the k-points): 2.2 min on 4 vCPUs (AMD EPYC)."]}}